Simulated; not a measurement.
{"material": "amorphous SiO₂/largely crystalline HfO₂ with an oxide layer of 50% Mg and 50% Y", "family": "dipole layers between amorphous silica and largely crystalline hafnia", "design": {"dopant": "Mg", "codopant": "Y", "share": 50}, "added_cations_1e14_per_cm2": {"Mg": 3.63, "Y": 3.63}, "method": "Learned potentials made this structure. NEP89 quenched the two films, and PET-MAD relaxed them, and then, with every mass set to 25 u, melted the middle of the stack at 5000 K, held it at 3200 K for 4.5 ps, cooled it to 1400 K in 9 ps and then to 100 K, and relaxed it. r²SCAN at 500 eV (PAW, Γ point, dipole correction) then relaxed it for up to 12 steps, towards 0.12 eV/Å. Atoms tagged 0 stayed where the potentials put them, and those tagged 2 moved as one body. The undoped stacks' and crystalline oxides' values were calculated beforehand in the DFT code, with the same PAW files. A threshold shift is the vacuum step of a blank, which is the same stack with a layer of HfO₂, less this stack's.", "check_against_measurements": "This method missed its check: for six elements, differences between mean shifts were 0.32 V off, where 0.25 was allowed and predicting no change gives 0.44. That supports a large change's direction, and not its size. The other quantities are unchecked. Measured with Y alone, in other stacks: −0.14 V for 0.1 nm of its oxide, and −0.22 V for 0.7 nm (Zheng et al., IEEE Transactions on Electron Devices, 2022).", "limits": "There is no silicon channel, gate metal or fixed charge, and the layer was put at the interface by hand. The potentials have no explicit long-range electrostatics. PET-MAD's energies favour large dipoles more than r²SCAN's do, so it probably exaggerates differences between layers. The slab's free faces can set its gap. The melt's height is fixed by an assumed volume for each oxide, which the added thickness mostly repeats.", "note": "This is one small glass. Its step scatters from glass to glass by 0.6 to 1.2 V, depending on the layer, so only the mean of many is a prediction. A state's shares are as the DFT code divides it among the atoms, and another division would give other shares.", "zero_of_the_shifts": "The blank only adds HfO₂ to HfO₂, which should shift nothing, yet its vacuum step lies 0.26 ± 0.05 V from that of the stack with no layer, for an unknown cause. So the zero of these shifts is unsure by about that much, and those from the blank were mostly more negative than the measured ones.", "threshold_shift_of_all_cells_V": {"mean": -0.422, "standard_error": 0.072, "cells": 128, "mean_from_the_stack_with_no_layer": -0.158}, "r2SCAN": {"vacuum_step_hafnia_less_silica_eV": -0.304, "slab_gap_eV": 4.248, "highest_filled_state_shares": {"O": 0.95, "Si": 0.0, "Hf": 0.05, "Y": 0.0, "Mg": 0.0}, "lowest_empty_state_shares": {"O": 0.62, "Si": 0.11, "Hf": 0.13, "Y": 0.11, "Mg": 0.02}, "threshold_shift_V": -0.694, "largest_force_left_eV_per_angstrom": 0.093, "dopants": {"Mg": {"effective_coordination_number": 4.56, "oxygen_bond_angstrom": 2.037, "share_of_its_oxygens_on_Si": 0.44, "share_of_its_oxygens_on_Hf": 0.78}, "Y": {"effective_coordination_number": 5.34, "oxygen_bond_angstrom": 2.251, "share_of_its_oxygens_on_Si": 0.57, "share_of_its_oxygens_on_Hf": 0.62}}, "Si_O_Si_bridges": 40, "oxygens_on_one_Si": 16, "O_O_bonds": 0}, "structure_from_the_learned_potentials": {"cell_angstrom": [10.5, 10.5, 28.0], "elements": "O O Si Si Si Si O Si O O O Si O O O O O O O O Si Si Si Si O O O O O O O Si O O O O O O Si O Si O O O Si Si Si Si O O Si Si Si O O O Si O O O O O O Si Si Si O O O O O O Hf O O O Hf O Hf O O Hf Hf O Hf O O O O Hf O Hf Hf O O O O O O O O O O O O O O O O Hf O O Hf Hf O Hf O O O O Hf Hf Hf O Hf Hf Hf Hf O O O O O O Hf O O O O Hf Hf O O Hf Y O Y Y Mg O Mg Mg O O Y O O O O Mg O O", "tags": "010000111110011101010010010000100010011011011011111011111011000100110000112111222221222122211122112221212111111212222112121212211211222112112121111111111111111111", "positions_angstrom": [[1.488, 1.186, 7.041], [3.568, 1.435, 9.959], [5.208, 3.607, 6.385], [2.001, 6.512, 8.606], [0.108, 1.765, 7.735], [2.524, 10.424, 6.815], [8.871, 4.37, 11.891], [0.836, 10.111, 12.549], [4.291, 2.482, 12.822], [6.133, 0.987, 11.548], [8.293, 5.414, 16.674], [10.142, 4.735, 8.035], [2.964, 9.984, 8.334], [9.125, 7.716, 10.153], [4.68, 9.579, 10.308], [7.523, 5.857, 14.125], [0.076, 7.246, 5.242], [0.463, 6.8, 18.417], [6.92, 10.474, 6.254], [5.32, 9.436, 12.897], [5.449, 0.636, 6.587], [6.545, 5.991, 6.527], [3.638, 6.168, 11.046], [3.738, 6.014, 6.25], [5.057, 3.62, 8.001], [6.751, 3.987, 10.037], [7.717, 6.801, 5.771], [5.443, 2.107, 5.908], [2.614, 6.814, 5.417], [1.752, 9.341, 5.883], [2.478, 6.867, 10.113], [5.653, 4.68, 9.065], [9.348, 0.839, 7.226], [1.266, 7.563, 7.61], [7.022, 8.956, 11.002], [9.539, 5.99, 7.215], [3.376, 6.123, 7.835], [4.444, 7.315, 11.825], [10.248, 4.636, 10.955], [9.103, 8.836, 6.356], [5.777, 9.938, 11.424], [0.249, 1.603, 9.331], [10.342, 3.314, 7.255], [0.157, 6.126, 11.458], [7.714, 3.435, 11.171], [9.23, 7.217, 6.171], [5.786, 1.979, 12.846], [1.632, 5.743, 18.107], [4.567, 5.248, 10.103], [9.43, 4.538, 9.497], [9.81, 1.218, 10.585], [4.172, 0.146, 9.213], [3.444, 5.578, 13.852], [7.007, 3.563, 15.218], [0.539, 8.678, 11.825], [8.811, 7.659, 12.773], [9.9, 7.54, 11.592], [7.96, 9.428, 8.451], [0.884, 3.578, 11.194], [9.226, 10.243, 10.482], [6.523, 4.466, 5.959], [3.907, 4.44, 5.822], [3.986, 0.092, 6.068], [8.288, 9.075, 9.958], [1.427, 7.761, 5.993], [8.323, 10.082, 7.024], [8.526, 2.154, 10.654], [3.089, 5.229, 12.274], [5.176, 6.732, 6.06], [1.083, 5.178, 8.646], [6.45, 5.825, 8.177], [5.37, 0.556, 8.207], [10.126, 8.458, 17.693], [8.314, 7.769, 18.487], [8.008, 3.423, 20.936], [6.189, 1.206, 14.213], [5.223, 10.049, 15.025], [2.609, 4.876, 19.082], [8.009, 7.204, 22.315], [1.014, 5.957, 20.734], [4.509, 3.429, 20.946], [6.259, 4.54, 21.219], [4.507, 7.207, 22.321], [9.5, 4.478, 18.935], [6.259, 9.796, 21.228], [1.009, 3.428, 20.945], [9.758, 0.658, 22.708], [6.104, 9.632, 18.987], [2.758, 0.663, 22.715], [4.508, 1.959, 22.339], [6.259, 0.66, 22.706], [6.325, 5.336, 15.675], [9.676, 3.738, 16.751], [4.398, 9.236, 16.924], [2.759, 8.355, 22.752], [2.759, 3.108, 22.759], [9.53, 2.448, 15.059], [2.82, 6.655, 17.291], [9.755, 3.103, 22.757], [1.012, 8.682, 20.936], [4.501, 0.71, 20.752], [6.714, 0.064, 16.466], [2.757, 5.913, 22.699], [4.476, 1.343, 16.191], [8.007, 0.705, 20.75], [8.732, 8.746, 16.286], [2.779, 9.991, 19.12], [5.837, 1.872, 18.421], [1.182, 9.885, 16.884], [6.483, 2.079, 16.461], [1.15, 4.584, 17.023], [4.497, 5.958, 20.735], [6.844, 8.678, 17.29], [1.011, 7.205, 22.32], [6.261, 8.351, 22.747], [2.759, 9.801, 21.233], [8.009, 8.678, 20.929], [6.125, 6.708, 17.325], [3.325, 9.448, 14.624], [4.507, 8.682, 20.936], [3.157, 2.876, 16.314], [1.009, 1.958, 22.34], [8.027, 5.784, 18.647], [9.76, 5.908, 22.687], [2.536, 8.392, 16.081], [9.759, 4.539, 21.219], [2.758, 4.545, 21.224], [4.519, 0.353, 18.36], [6.422, 4.668, 19.142], [6.262, 3.105, 22.758], [1.958, 1.898, 15.055], [4.846, 4.13, 16.687], [6.257, 5.911, 22.686], [1.01, 0.71, 20.753], [8.009, 1.956, 22.336], [2.833, 1.898, 18.08], [10.057, 9.967, 19.023], [9.758, 8.348, 22.745], [2.815, 4.444, 14.812], [0.32, 1.016, 15.463], [9.76, 9.795, 21.228], [6.317, 8.312, 15.071], [8.007, 5.952, 20.732], [1.212, 0.706, 18.638], [6.426, 7.36, 13.022], [10.042, 4.999, 14.89], [4.578, 5.634, 18.478], [2.524, 2.125, 11.645], [3.362, 8.724, 12.79], [2.398, 10.366, 12.278], [7.586, 2.16, 19.276], [8.544, 3.987, 13.943], [5.019, 5.822, 14.129], [2.637, 6.958, 14.285], [9.2, 7.073, 14.884], [0.209, 1.91, 17.345], [0.264, 10.067, 14.045], [0.258, 1.047, 11.895], [8.137, 2.609, 17.488], [1.3, 5.63, 15.315], [6.91, 3.152, 12.557], [0.648, 7.528, 15.904]]}, "structure_after_r2SCAN": {"cell_angstrom": [10.5, 10.5, 28.0], "elements": "O O Si Si Si Si O Si O O O Si O O O O O O O O Si Si Si Si O O O O O O O Si O O O O O O Si O Si O O O Si Si Si Si O O Si Si Si O O O Si O O O O O O Si Si Si O O O O O O Hf O O O Hf O Hf O O Hf Hf O Hf O O O O Hf O Hf Hf O O O O O O O O O O O O O O O O Hf O O Hf Hf O Hf O O O O Hf Hf Hf O Hf Hf Hf Hf O O O O O O Hf O O O O Hf Hf O O Hf Y O Y Y Mg O Mg Mg O O Y O O O O Mg O O", "tags": "010000111110011101010010010000100010011011011011111011111011000100110000112111222221222122211122112221212111111212222112121212211211222112112121111111111111111111", "positions_angstrom": [[1.488, 1.186, 7.041], [3.577, 1.421, 9.981], [5.208, 3.607, 6.385], [2.001, 6.512, 8.606], [0.108, 1.765, 7.735], [2.524, 10.424, 6.815], [8.854, 4.335, 11.888], [0.834, 10.06, 12.54], [4.319, 2.407, 12.827], [6.147, 0.9, 11.553], [8.311, 5.204, 16.693], [10.142, 4.735, 8.035], [2.964, 9.984, 8.334], [9.144, 7.702, 10.12], [4.676, 9.544, 10.28], [7.554, 5.757, 14.152], [0.076, 7.246, 5.242], [0.484, 6.598, 18.414], [6.92, 10.474, 6.254], [5.309, 9.354, 12.889], [5.449, 0.636, 6.587], [6.545, 5.991, 6.527], [3.62, 6.109, 11.053], [3.738, 6.014, 6.25], [5.057, 3.62, 8.001], [6.742, 3.985, 10.054], [7.717, 6.801, 5.771], [5.443, 2.107, 5.908], [2.614, 6.814, 5.417], [1.752, 9.341, 5.883], [2.471, 6.835, 10.122], [5.653, 4.68, 9.065], [9.348, 0.839, 7.226], [1.266, 7.563, 7.61], [7.013, 8.887, 10.974], [9.539, 5.99, 7.215], [3.376, 6.123, 7.835], [4.428, 7.236, 11.852], [10.23, 4.596, 10.954], [9.103, 8.836, 6.356], [5.767, 9.855, 11.418], [0.243, 1.568, 9.323], [10.342, 3.314, 7.255], [0.153, 6.085, 11.442], [7.703, 3.392, 11.177], [9.23, 7.217, 6.171], [5.807, 1.879, 12.854], [1.675, 5.554, 18.118], [4.553, 5.235, 10.078], [9.424, 4.532, 9.487], [9.813, 1.194, 10.588], [4.172, 0.146, 9.213], [3.469, 5.412, 13.843], [7.06, 3.409, 15.219], [0.546, 8.633, 11.794], [8.805, 7.584, 12.746], [9.896, 7.502, 11.565], [7.96, 9.428, 8.451], [0.847, 3.52, 11.195], [9.205, 10.225, 10.502], [6.523, 4.466, 5.959], [3.907, 4.44, 5.822], [3.986, 0.092, 6.068], [8.285, 9.055, 9.956], [1.427, 7.761, 5.993], [8.323, 10.082, 7.024], [8.53, 2.138, 10.625], [3.102, 5.108, 12.249], [5.176, 6.732, 6.06], [1.083, 5.178, 8.646], [6.45, 5.825, 8.177], [5.37, 0.556, 8.207], [10.14, 8.262, 17.7], [8.335, 7.58, 18.477], [8.055, 3.202, 20.943], [6.189, 1.092, 14.216], [5.216, 9.93, 15.031], [2.654, 4.674, 19.08], [8.055, 6.983, 22.322], [1.06, 5.736, 20.74], [4.555, 3.208, 20.952], [6.306, 4.318, 21.226], [4.553, 6.986, 22.327], [9.541, 4.276, 18.934], [6.305, 9.574, 21.234], [1.055, 3.207, 20.952], [9.805, 0.437, 22.714], [6.14, 9.439, 18.986], [2.804, 0.442, 22.722], [4.555, 1.738, 22.346], [6.305, 0.439, 22.712], [6.356, 5.171, 15.673], [9.708, 3.563, 16.776], [4.418, 9.086, 16.927], [2.805, 8.134, 22.758], [2.805, 2.886, 22.765], [9.591, 2.306, 15.069], [2.855, 6.478, 17.311], [9.801, 2.882, 22.764], [1.058, 8.461, 20.942], [4.547, 0.489, 20.759], [6.718, -0.092, 16.465], [2.803, 5.692, 22.705], [4.487, 1.188, 16.202], [8.053, 0.484, 20.757], [8.752, 8.576, 16.282], [2.816, 9.79, 19.127], [5.878, 1.69, 18.445], [1.211, 9.716, 16.895], [6.496, 1.934, 16.474], [1.211, 4.396, 17.019], [4.543, 5.737, 20.741], [6.86, 8.51, 17.279], [1.057, 6.984, 22.327], [6.307, 8.13, 22.754], [2.805, 9.58, 21.24], [8.055, 8.457, 20.936], [6.136, 6.538, 17.309], [3.32, 9.285, 14.64], [4.553, 8.461, 20.942], [3.164, 2.711, 16.349], [1.055, 1.737, 22.346], [8.071, 5.594, 18.66], [9.806, 5.687, 22.694], [2.57, 8.236, 16.116], [9.805, 4.318, 21.226], [2.804, 4.324, 21.231], [4.552, 0.177, 18.384], [6.47, 4.478, 19.143], [6.308, 2.884, 22.764], [1.985, 1.721, 15.081], [4.881, 3.936, 16.693], [6.303, 5.69, 22.692], [1.057, 0.489, 20.759], [8.055, 1.735, 22.342], [2.874, 1.71, 18.111], [10.098, 9.766, 19.029], [9.804, 8.127, 22.752], [2.849, 4.264, 14.792], [0.347, 0.858, 15.5], [9.806, 9.574, 21.235], [6.295, 8.187, 15.065], [8.053, 5.731, 20.738], [1.257, 0.509, 18.657], [6.415, 7.257, 13.066], [10.075, 4.876, 14.89], [4.624, 5.431, 18.489], [2.533, 2.101, 11.678], [3.344, 8.646, 12.796], [2.4, 10.322, 12.301], [7.643, 1.937, 19.277], [8.592, 3.865, 13.964], [5.05, 5.644, 14.107], [2.665, 6.78, 14.298], [9.263, 6.953, 14.843], [0.255, 1.748, 17.377], [0.247, 9.961, 14.025], [0.26, 1.0, 11.895], [8.175, 2.397, 17.48], [1.346, 5.469, 15.325], [6.928, 3.058, 12.564], [0.683, 7.371, 15.922]]}, "run_times": ["melt and quench of 2 cells with the learned potential PET-MAD, 64 runs (162 atoms): 3,751 to 5,517 s each on 4 vCPUs (AMD EPYC).", "r²SCAN relaxation, 128 runs (162 atoms): 134 to 1,151 s each on 16 vCPUs (AMD EPYC, Intel Xeon).", "HSE06 single point, 4 runs (162 atoms): 426 to 586 s each on 16 vCPUs (AMD EPYC)."]}